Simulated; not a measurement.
{"formula": "SrIr2Al2", "space_group": "P4/nmm", "property": "relaxed structure and formation energy", "method": {"name": "r²SCAN", "program": "our DFT code", "known_error": "On alloys and other crystals with few anions or none in our tests, it missed measured formation enthalpies by 0.05 eV per atom and volumes by 1.5% on average. Its competing phases and elements may have used any of our builds. Put on one zero, their energies agreed within 0.13 meV per atom in nine of ten, but about one magnetic run in fifty ended in another state."}, "notes": ["A learned potential took the relaxation's first steps, and DFT finished it. No distortion of lower symmetry was looked for, except any that an order of spins or orbitals brings, so the crystal may be unstable against one.", "The values with spin–orbit coupling rest on a further run, with no atom moved. All the others leave it out. In our tests on six compounds, our DFT code and VASP differed by 0.01 eV per atom on average in the coupling's effect on the formation energy.", "The hull is built from a list of measured and predicted phases of these elements, in the same method. Most of those were relaxed by a learned potential and then loosely by DFT, which in a few left the potential's cell as it was.", "In our tests the cohesive energies of 22 transition metals missed by 0.4 eV per atom on average, and a compound carries its elements' errors in proportion.", "The states at the Fermi level are averaged over about 0.1 eV.", "A label such as Ir1 counts that element's sites, in the structure's order.", "The formation energy is relative to fcc Sr (ferromagnetic in r²SCAN, unlike the real metal; the moments lower that metal by about 8 meV per Sr atom), fcc Ir and fcc Al.", "Our list of phases has no other structure of this formula, so none was compared."], "structure": {"origin_choice": 2, "cell": {"a": 4.306, "c": 10.224}, "sites": [["Sr", "2c", 0.25, 0.25, 0.2412], ["Ir", "2a", 0.75, 0.25, 0], ["Ir", "2c", 0.25, 0.25, 0.6275], ["Al", "2b", 0.75, 0.25, 0.5], ["Al", "2c", 0.25, 0.25, 0.881]], "relaxed_in": "r²SCAN", "before_relaxation": {"source": "a calculated one from the Open Quantum Materials Database", "space_group": "P4/nmm", "origin_choice": 2, "cell": {"a": 4.34, "c": 10.282}, "sites": [["Sr", "2c", 0.25, 0.25, 0.2413], ["Ir", "2a", 0.75, 0.25, 0], ["Ir", "2c", 0.25, 0.25, 0.6275], ["Al", "2b", 0.75, 0.25, 0.5], ["Al", "2c", 0.25, 0.25, 0.8799]]}}, "values": {"formation_energy_eV_per_atom": -0.779, "energy_above_hull_meV_per_atom": 50, "cohesive_energy_eV_per_atom": 5.42, "band_gap_eV": 0.0, "states_at_fermi_level_per_eV_per_atom": 0.33, "unenhanced_sommerfeld_coefficient_mJ_per_K2_per_mol_of_atoms": 0.79, "density_g_per_cm3": 9.22, "volume_Å3_per_atom": 18.95, "magnetic_order": "none", "formation_energy_with_spin_orbit_eV_per_atom": -0.755, "band_gap_with_spin_orbit_eV": 0.0, "states_at_fermi_level_with_spin_orbit_per_eV_per_atom": 0.31, "dimensions_of_bonding": 3, "is_polar": false, "nearest_neighbours_Å": {"Ir–Al": 2.47, "Sr–Ir": 3.27}, "neighbours": {"Sr": "8 Ir (4 at 3.27 and 4 at 3.33 Å) and 8 Al (4 at 3.29 and 4 at 3.41 Å)", "Ir1": "4 Al at 2.47 Å, 4 Ir at 3.04 Å and 4 Sr at 3.27 Å [distorted cuboctahedron]", "Ir2": "5 Al (4 at 2.52 and 1 at 2.59 Å) and 4 Sr at 3.33 Å", "Al1": "4 Ir at 2.52 Å, 4 Al at 3.04 Å and 4 Sr at 3.41 Å", "Al2": "5 Ir (4 at 2.47 and 1 at 2.59 Å) and 4 Sr at 3.29 Å"}, "lowest_mixture_of_other_formulas": [{"formula": "IrAl", "space_group": "Pm-3m", "share_of_atoms": 0.8, "formation_energy_eV_per_atom": -1.037, "structure_is_from": "the Materials Project"}, {"formula": "Sr", "share_of_atoms": 0.2}], "energy_above_that_mixture_meV_per_atom": 50}, "notes_on_the_results": {"notes": ["No lower state came from starting with parallel spins."]}, "run_times": {"relaxation_and_ground_state": ["The learned potential PET-MAD, first guess at the structure, which DFT may not use (10 atoms): 12 s on 4 vCPUs (AMD EPYC).", "Our DFT code, r²SCAN single point, 5 runs (10 atoms): from 9 s (192 k-points, light settings) to 16 s (486 k-points) on 4 vCPUs (AMD EPYC), summing to 62 s.", "Our DFT code, r²SCAN relaxation (10 atoms, 196 k-points, 5 steps): 21 s on 4 vCPUs (AMD EPYC).", "Our DFT code, r²SCAN relaxation (10 atoms, 486 k-points, 4 steps): 9 s on 16 vCPUs (AMD EPYC).", "Our DFT code, r²SCAN single point with band energies (10 atoms, 256 k-points, bands at 126 k-points): 7 s on 16 vCPUs (AMD EPYC).", "Our DFT code, r²SCAN single point with density of states (10 atoms, 147 k-points, 1,176-point k-mesh for the density of states): 13 s on 4 vCPUs (AMD EPYC).", "Our DFT code, r²SCAN+SOC single point with density of states (10 atoms, 147 k-points, 1,176-point k-mesh for the density of states): 27 s on 16 vCPUs (AMD EPYC).", "Together these used 19 vCPU-minutes."]}}